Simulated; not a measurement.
{"formula": "Sr4O(SeO3)Se2", "space_group": "Pm", "property": "point defect", "of": {"defect": "N on O's site", "site": ["O", "2c", 0.1809, 0.1422, 0.3557]}, "method": {"name": "HSE06 supercell at one k-point, with the atoms held where r²SCAN left them after a search in PBEsol, and corrected for its size", "program": "VASP 6.6.1, with our DFT code for the band gap and the permittivities, and pydefect 0.10.1 for the correction", "known_error": "Only two deep acceptors' levels were checked, which were 0.06 and 0.13 eV deeper than measured; it binds localised holes less deeply than our study in r²SCAN, by up to 2 eV in the widest gaps."}, "notes": ["Only the nearest neighbours are listed, so longer bonds may be left out.", "The remaining notes are on the crystal's structure and ground state.", "The gap in r²SCAN is typically 20 to 30% too narrow, by our tests."], "caution": "Some of these results are doubtful; see the notes after them.", "values": {"host_band_gap_eV": 3.35, "stable_charges": [0, -1], "further_charges_may_be_stable": true, "transition_levels": [{"charges": "0/-1", "above_valence_band_eV": null, "below_conduction_band_eV": null}]}, "structure": {"cell": {"a": 4.202, "b": 9.215, "c": 6.625, "beta": 108.35}, "sites": [["Sr", "1a", 0, 0, 0], ["Sr", "1b", 0.0506, 0.5, 0.0975], ["Sr", "2c", 0.7482, 0.2758, 0.4988], ["O", "1a", 0.8819, 0, 0.5886], ["O", "1b", 0.6701, 0.5, 0.332], ["O", "2c", 0.1809, 0.1422, 0.3557], ["Se", "1a", 0.2561, 0, 0.5379], ["Se", "2c", 0.4516, 0.2586, 0.8931]], "relaxed_in": "r²SCAN", "starting_structure": "a calculated one from the Alexandria database"}, "ground_state": {"method": "r²SCAN", "program": "our DFT code", "energy_above_hull_meV_per_atom": 116, "magnetic_order": "none"}, "notes_on_the_results": {"notes": ["Charges from +1 to −1 were calculated, in a supercell of 55 atoms whose images lie 11.3 Å apart. There, at one mean-value k-point, away from Γ, VASP relaxed ten defect structures with PBEsol, and then, with r²SCAN, the best at each charge that the defect held. A relaxation stops, often at its first step in the second functional, once it is predicted to gain under 4 meV more in the first or 8 meV in the second, and that gain is counted. One that runs out of steps may have up to 50 meV left. The size correction (after Kumagai and Oba) uses a static permittivity of 11.5 to 14.8 by axis. Of three sites it is on the one that is lowest at a charge of −1, by 0.09 and 2.08 eV in PBEsol. Its other charges were started only there, and on another site its levels may differ.", "VASP then ran HSE06 on two of the defect's structures and on the perfect cell, with the atoms held. Those are the states that were stable in r²SCAN or might become so, and the hybrid hasn't tested any other charge. The valence-band top is the perfect cell's highest level, moved by r²SCAN's step from its k-point to the true top, and the gap of 3.4 eV is HSE06's by our DFT code.", "As the Fermi level rises through the gap, the defect's charge goes from 0 to −1. (0/−1) isn't settled: at a charge of 0, the study in r²SCAN, with self-interaction taken out, traps its hole, and the hybrid binds it less than that study does, and by under 0.6 eV if at all, on a structure from that study. It isn't known whether the defect can turn positive.", "Counting from the valence-band top, the study from r²SCAN's energies, in the same gap, has (0/−1) at 0.80 eV. That study's energy at a charge of 0 isn't plain r²SCAN's, whose self-interaction tends to spread a carrier. The trapped hole's energy is taken from its orbital, as calculated in the same structure without that carrier.", "At a charge of −1, it has 1 Se at 1.70 Å, where O had 1 Se at 1.74 Å.", "With self-interaction taken out, the study in r²SCAN traps a hole 0.80 eV from the valence-band top, at a charge of 0. Methods can differ by half an eV or more on such a carrier, even on one structure.", "These further numbers aren't settled. A state at a charge of 0 isn't counted, since a carrier is bound less than in r²SCAN with its self-interaction taken out. If it is counted, then by HSE06's own states, at 0 and −1, (0/−1) lies 0.31 eV above the valence-band top. The energy of so spread a hole depends on the cell. At its one k-point, the perfect crystal's highest filled level lies 0.17 eV below the valence-band top, and the hole gains up to 0.11 eV by exchange with itself.", "No starting structure put a second hole into the first one's distortion, so a state with two may lie lower than any here, which would deepen its level or add one.", "HSE06 often makes so wide a gap too narrow, by a few tenths of an eV or, in the widest, by over 2 eV, so levels may lie further from one edge or both than is given, and one just inside the true gap may be missed."]}, "run_times": {"this_property": ["Our DFT code, r²SCAN single point (11 atoms, 40 k-points): 14 s on 4 vCPUs (AMD EPYC).", "Our DFT code, HSE06 single point with band energies (11 atoms, 40 k-points, bands at 4 k-points): 97 s on 16 vCPUs (AMD EPYC).", "Our DFT code, r²SCAN single point with band energies (11 atoms, 90 k-points, bands at 4 k-points): 19 s on 4 vCPUs (AMD EPYC).", "Our DFT code, r²SCAN DFPT Γ-point phonons, permittivity and Born charges with their ground state (11 atoms, 60 k-points, further k-points of its own for the field's response): 40 s on 16 vCPUs (AMD EPYC).", "pydefect, finite-size charge corrections, 23 runs: 1 to 3 s each on 4 vCPUs, summing to 51 s.", "Its runs, timed or not, include those on the perfect crystal, and the semilocal search for the defect's structures."]}}